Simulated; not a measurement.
{"material": "amorphous SiO₂/largely crystalline HfO₂ with an oxide layer of 75% Ac and 25% Gd", "family": "dipole layers between amorphous silica and largely crystalline hafnia", "design": {"dopant": "Gd", "codopant": "Ac", "share": 75}, "added_cations_1e14_per_cm2": {"Ac": 5.44, "Gd": 1.81}, "method": "Learned potentials made this structure. NEP89 quenched the two films, and PET-MAD relaxed them, and then, with every mass set to 25 u, melted the middle of the stack at 5000 K, held it at 3200 K for 4.5 ps, cooled it to 1400 K in 9 ps and then to 100 K, and relaxed it. r²SCAN in VASP at 420 eV (PAW, Γ point, dipole correction) then relaxed it for up to 12 steps, towards 0.12 eV/Å. Atoms tagged 0 stayed where the potentials put them, and those tagged 2 moved as one body. A threshold shift is the vacuum step of a blank, which is the same stack with a layer of HfO₂, less this stack's. The learned potential is poor for open 4f shells, so it melted Y in place of Gd, and only the DFT relaxation tells the two apart. There Gd is trivalent, with its 4f electrons held in the core, so their levels are left out of the gap. Our DFT code has no PAW file of Eu, Gd or Yb with 4f in the core, so VASP calculated these cells. The undoped ones are our DFT code's.", "check_against_measurements": "This method missed its check: for six elements, differences between mean shifts were 0.32 V off, where 0.25 was allowed and predicting no change gives 0.44. That supports a large change's direction, and not its size. The other quantities are unchecked. No measured shift was compared for Ac. Measured with Gd alone, in other stacks: about −0.35 V from a cap of unknown dose, though +0.11 V without the gate's silicon overlayer (Caraveo-Frescas et al., Applied Physics Letters, 2012).", "limits": "There is no silicon channel, gate metal or fixed charge, and the layer was put at the interface by hand. The potentials have no explicit long-range electrostatics. PET-MAD's energies favour large dipoles more than r²SCAN's do, so it probably exaggerates differences between layers. The slab's free faces can set its gap. The melt's height is fixed by an assumed volume for each oxide, which the added thickness mostly repeats.", "note": "This is one small glass. Its step scatters from glass to glass by 0.6 to 1.2 V, depending on the layer, so only the mean of many is a prediction. A state's shares are of its weight inside VASP's PAW spheres, and another division would give other shares.", "zero_of_the_shifts": "The blank only adds HfO₂ to HfO₂, which should shift nothing, yet its vacuum step lies 0.26 ± 0.05 V from that of the stack with no layer, for an unknown cause. So the zero of these shifts is unsure by about that much, and those from the blank were mostly more negative than the measured ones.", "threshold_shift_of_all_cells_V": {"mean": -0.62, "standard_error": 0.065, "cells": 128, "mean_from_the_stack_with_no_layer": -0.355}, "r2SCAN": {"vacuum_step_hafnia_less_silica_eV": -0.866, "slab_gap_eV": 4.229, "highest_filled_state_shares": {"O": 0.91, "Si": 0.0, "Hf": 0.07, "Ac": 0.02, "Gd": 0.0}, "lowest_empty_state_shares": {"O": 0.15, "Si": 0.0, "Hf": 0.85, "Ac": 0.0, "Gd": 0.0}, "threshold_shift_V": -0.693, "largest_force_left_eV_per_angstrom": 0.288, "dopants": {"Ac": {"effective_coordination_number": 6.06, "oxygen_bond_angstrom": 2.566, "share_of_its_oxygens_on_Si": 0.47, "share_of_its_oxygens_on_Hf": 0.71}, "Gd": {"effective_coordination_number": 5.63, "oxygen_bond_angstrom": 2.312, "share_of_its_oxygens_on_Si": 0.64, "share_of_its_oxygens_on_Hf": 0.36}}, "Si_O_Si_bridges": 39, "oxygens_on_one_Si": 18, "O_O_bonds": 0}, "structure_from_the_learned_potentials": {"cell_angstrom": [10.5, 10.5, 30.0], "elements": "O O Si O O O O Si Si O O Si O O O Si O O Si Si Si O O Si O O O Si O O Si Si O O O O O Si Si O O O Si Si O O Si O O Si O O O O O O O O O Si O Si Si O O O O Si Si O O Si O Hf O Hf O Hf Hf O O Hf Hf O O O O Hf O O O O O O O Hf O Hf O Hf O Hf O O Hf O O Hf O O O Hf O Hf O O O O O Hf O O O Hf O O O O Hf Hf O Hf Hf Hf O O O Hf O O O O O Hf O O O O O Ac O O Ac O Gd O O Ac O Ac O Ac Gd Ac", "tags": "01110100010100111001001000001100110001001010111011101010000110101111011111221112112122221122211211111212211122222222111112111212122112122221122211111111111111111111", "positions_angstrom": [[2.293, 9.936, 7.465], [7.861, 0.583, 10.344], [3.526, 6.666, 11.517], [3.636, 3.526, 14.816], [10.026, 10.475, 7.67], [10.461, 8.686, 12.102], [7.614, 9.796, 6.362], [3.198, 8.731, 6.871], [0.568, 2.601, 8.938], [5.58, 4.26, 17.702], [9.346, 1.275, 5.573], [4.99, 2.649, 14.534], [1.461, 1.271, 8.946], [9.196, 4.045, 5.705], [3.2, 0.915, 12.477], [6.248, 6.549, 10.047], [2.885, 5.251, 11.134], [6.15, 9.936, 8.517], [1.002, 10.329, 8.365], [4.985, 7.024, 14.334], [3.392, 6.002, 7.747], [3.493, 7.612, 8.024], [7.243, 7.747, 10.45], [0.441, 7.893, 6.07], [5.853, 1.203, 6.555], [0.282, 7.858, 7.712], [1.754, 5.787, 7.814], [6.083, 5.442, 7.012], [4.725, 7.072, 10.539], [5.28, 0.57, 10.945], [0.398, 6.431, 8.522], [9.341, 2.633, 6.494], [6.376, 3.47, 14.884], [3.817, 2.834, 10.64], [2.081, 8.043, 5.799], [0.166, 2.857, 7.396], [4.703, 9.292, 6.389], [3.045, 4.095, 9.994], [6.062, 10.117, 6.901], [10.09, 9.16, 5.489], [4.395, 0.836, 18.417], [6.029, 2.026, 9.016], [1.99, 3.305, 15.026], [9.2, 10.286, 6.265], [0.959, 9.41, 9.74], [1.524, 3.746, 9.563], [7.966, 9.039, 17.284], [9.614, 5.577, 7.927], [10.091, 0.752, 11.829], [4.332, 1.698, 11.687], [9.753, 2.449, 9.883], [6.267, 6.156, 8.456], [1.517, 4.391, 16.189], [4.55, 5.86, 6.546], [7.729, 7.453, 17.118], [10.116, 6.56, 5.559], [7.469, 5.895, 6.239], [5.995, 3.833, 7.016], [8.076, 2.392, 7.474], [6.356, 0.585, 9.706], [5.211, 2.496, 12.884], [9.087, 5.544, 6.35], [8.949, 1.631, 11.039], [3.85, 4.76, 8.717], [2.356, 7.863, 11.456], [6.626, 9.886, 16.743], [6.555, 5.319, 11.062], [0.877, 8.224, 10.798], [6.465, 2.39, 7.498], [8.229, 2.57, 12.116], [0.377, 6.826, 10.097], [10.042, 10.119, 12.967], [6.15, 9.638, 20.839], [9.767, 3.925, 17.628], [4.624, 0.511, 22.501], [8.116, 1.773, 24.08], [0.894, 6.9, 14.928], [1.118, 9.771, 20.014], [1.408, 5.896, 20.12], [6.362, 2.924, 24.509], [9.794, 9.482, 20.903], [4.569, 10.093, 16.913], [9.862, 4.359, 22.978], [2.815, 9.62, 15.989], [4.623, 5.761, 22.496], [9.869, 0.483, 24.454], [1.112, 0.517, 22.497], [4.618, 7.021, 24.077], [1.043, 3.734, 13.801], [8.046, 2.528, 17.793], [9.871, 8.174, 24.507], [8.119, 8.489, 22.694], [4.62, 8.488, 22.689], [2.626, 4.375, 20.927], [0.602, 10.293, 14.191], [4.616, 1.773, 24.08], [4.649, 3.158, 19.808], [4.578, 8.392, 20.142], [6.631, 1.606, 20.14], [4.494, 5.283, 20.321], [1.104, 7.875, 19.563], [1.113, 1.774, 24.079], [5.266, 8.607, 14.077], [1.113, 3.241, 22.688], [1.115, 7.024, 24.074], [3.085, 9.748, 20.784], [1.071, 10.416, 18.163], [6.732, 3.401, 19.096], [6.372, 0.483, 24.452], [4.616, 3.235, 22.685], [2.865, 5.731, 24.439], [9.868, 9.611, 22.981], [8.111, 5.767, 22.497], [2.864, 4.354, 22.975], [8.113, 3.24, 22.69], [1.107, 5.764, 22.494], [5.815, 6.845, 19.83], [0.846, 3.07, 18.618], [9.068, 4.778, 15.9], [10.412, 5.305, 14.471], [8.116, 9.357, 18.882], [2.866, 8.171, 24.505], [0.229, 5.656, 18.447], [4.476, 1.233, 20.436], [10.255, 4.49, 20.82], [6.366, 5.732, 24.453], [2.493, 1.673, 20.284], [6.366, 8.173, 24.511], [0.624, 0.394, 16.275], [6.371, 9.607, 22.983], [8.124, 0.516, 22.499], [0.771, 2.671, 20.549], [8.143, 0.269, 20.352], [6.364, 4.358, 22.98], [6.469, 4.574, 20.804], [9.863, 2.925, 24.507], [2.866, 0.482, 24.448], [8.117, 7.021, 24.081], [2.865, 2.923, 24.505], [5.03, 1.273, 15.415], [9.736, 1.485, 20.276], [1.118, 8.491, 22.683], [9.862, 5.733, 24.449], [2.869, 9.607, 22.98], [8.963, 5.708, 13.176], [9.207, 9.805, 16.492], [8.106, 4.908, 18.526], [2.043, 1.823, 15.723], [4.211, 8.613, 18.201], [2.194, 7.01, 16.95], [4.418, 6.648, 15.787], [8.561, 9.931, 13.548], [2.933, 9.46, 13.589], [3.034, 5.433, 18.697], [7.185, 4.281, 12.765], [3.912, 6.672, 13.102], [6.387, 6.195, 14.139], [3.171, 3.13, 17.835], [3.283, 6.955, 20.662], [8.213, 6.69, 20.058], [10.023, 2.007, 16.258], [7.809, 1.335, 15.653], [6.847, 5.514, 16.425], [7.75, 7.84, 12.669]]}, "structure_after_r2SCAN": {"cell_angstrom": [10.5, 10.5, 30.0], "elements": "O O Si O O O O Si Si O O Si O O O Si O O Si Si Si O O Si O O O Si O O Si Si O O O O O Si Si O O O Si Si O O Si O O Si O O O O O O O O O Si O Si Si O O O O Si Si O O Si O Hf O Hf O Hf Hf O O Hf Hf O O O O Hf O O O O O O O Hf O Hf O Hf O Hf O O Hf O O Hf O O O Hf O Hf O O O O O Hf O O O Hf O O O O Hf Hf O Hf Hf Hf O O O Hf O O O O O Hf O O O O O Ac O O Ac O Gd O O Ac O Ac O Ac Gd Ac", "tags": "01110100010100111001001000001100110001001010111011101010000110101111011111221112112122221122211211111212211122222222111112111212122112122221122211111111111111111111", "positions_angstrom": [[2.293, 9.936, 7.465], [7.87, 0.574, 10.286], [3.569, 6.642, 11.498], [3.676, 3.144, 14.655], [10.026, 10.475, 7.67], [10.411, 8.492, 11.908], [7.614, 9.796, 6.362], [3.198, 8.731, 6.871], [0.568, 2.601, 8.938], [5.7, 3.876, 17.682], [9.346, 1.275, 5.573], [5.047, 2.325, 14.28], [1.461, 1.271, 8.946], [9.196, 4.045, 5.705], [3.093, 1.066, 12.31], [6.268, 6.478, 10.055], [2.913, 5.218, 11.159], [6.15, 9.936, 8.517], [1.002, 10.329, 8.365], [5.088, 6.726, 14.331], [3.392, 6.002, 7.747], [3.493, 7.612, 8.024], [7.282, 7.631, 10.518], [0.441, 7.893, 6.07], [5.853, 1.203, 6.555], [0.282, 7.858, 7.712], [1.754, 5.787, 7.814], [6.083, 5.442, 7.012], [4.744, 7.021, 10.488], [5.217, 0.507, 10.856], [0.398, 6.431, 8.522], [9.341, 2.633, 6.494], [6.393, 3.118, 14.756], [3.821, 2.82, 10.448], [2.081, 8.043, 5.799], [0.166, 2.857, 7.396], [4.703, 9.292, 6.389], [3.02, 4.108, 9.969], [6.062, 10.117, 6.901], [10.09, 9.16, 5.489], [4.704, 0.204, 17.906], [6.029, 2.026, 9.016], [2.034, 2.746, 14.646], [9.2, 10.286, 6.265], [1.027, 9.353, 9.688], [1.497, 3.77, 9.552], [8.248, 8.544, 16.827], [9.614, 5.577, 7.927], [10.224, 0.567, 11.614], [4.282, 1.703, 11.5], [9.753, 2.443, 9.892], [6.267, 6.156, 8.456], [1.381, 3.748, 15.804], [4.55, 5.86, 6.546], [7.959, 6.977, 16.553], [10.116, 6.56, 5.559], [7.469, 5.895, 6.239], [5.995, 3.833, 7.016], [8.076, 2.392, 7.474], [6.362, 0.571, 9.69], [5.256, 2.454, 12.629], [9.087, 5.544, 6.35], [9.028, 1.507, 11.017], [3.85, 4.76, 8.717], [2.428, 7.854, 11.405], [6.954, 9.486, 16.401], [6.52, 5.15, 10.941], [0.963, 8.149, 10.723], [6.465, 2.39, 7.498], [8.36, 2.273, 12.258], [0.451, 6.737, 10.085], [10.155, 9.929, 12.751], [6.503, 8.916, 20.376], [10.008, 3.321, 17.172], [4.955, -0.19, 22.011], [8.447, 1.072, 23.59], [0.808, 6.308, 14.645], [1.453, 9.12, 19.623], [1.717, 5.202, 19.664], [6.693, 2.223, 24.019], [10.114, 8.808, 20.443], [4.872, 9.327, 16.481], [10.193, 3.658, 22.488], [2.93, 9.128, 15.757], [4.955, 5.06, 22.006], [10.2, -0.219, 23.964], [1.444, -0.185, 22.006], [4.949, 6.319, 23.587], [1.171, 3.194, 13.373], [8.284, 1.943, 17.409], [10.203, 7.473, 24.017], [8.451, 7.788, 22.204], [4.952, 7.787, 22.198], [2.933, 3.66, 20.438], [0.819, 9.904, 13.864], [4.948, 1.072, 23.59], [4.916, 2.39, 19.404], [4.941, 7.649, 19.743], [6.926, 0.892, 19.704], [4.803, 4.569, 19.682], [1.456, 7.219, 19.134], [1.445, 1.073, 23.589], [5.329, 8.34, 14.514], [1.444, 2.539, 22.197], [1.446, 6.323, 23.584], [3.439, 9.039, 20.33], [1.248, 9.814, 17.84], [7.009, 2.731, 18.749], [6.704, -0.218, 23.962], [4.947, 2.534, 22.195], [3.197, 5.03, 23.949], [10.2, 8.91, 22.49], [8.443, 5.065, 22.007], [3.196, 3.653, 22.485], [8.445, 2.538, 22.199], [1.439, 5.063, 22.004], [6.159, 6.142, 19.329], [1.097, 2.48, 18.187], [9.101, 4.093, 15.462], [10.476, 4.687, 14.104], [8.48, 8.704, 18.434], [3.197, 7.47, 24.015], [0.371, 5.101, 18.065], [4.789, 0.48, 19.908], [10.57, 3.808, 20.377], [6.698, 5.03, 23.963], [2.758, 0.919, 19.773], [6.697, 7.472, 24.02], [0.813, -0.182, 15.969], [6.703, 8.905, 22.493], [8.455, -0.185, 22.008], [1.103, 1.998, 20.072], [8.473, -0.376, 19.888], [6.696, 3.657, 22.49], [6.75, 3.862, 20.392], [10.195, 2.224, 24.017], [3.197, -0.219, 23.957], [8.449, 6.32, 23.591], [3.196, 2.222, 24.015], [5.088, 0.809, 14.872], [10.022, 0.866, 19.872], [1.45, 7.79, 22.193], [10.194, 5.031, 23.959], [3.2, 8.906, 22.49], [9.065, 5.265, 12.837], [9.517, 9.242, 16.049], [8.324, 4.299, 18.091], [2.214, 1.238, 15.256], [4.582, 7.968, 17.82], [2.217, 6.475, 16.582], [4.547, 6.013, 15.647], [8.674, 9.808, 13.343], [3.28, 9.574, 13.432], [3.144, 4.757, 18.207], [7.172, 4.036, 12.609], [4.008, 6.725, 13.056], [6.476, 5.962, 13.926], [3.404, 2.418, 17.405], [3.63, 6.216, 20.162], [8.64, 6.096, 19.581], [10.247, 1.457, 15.926], [8.013, 0.96, 15.193], [6.971, 5.011, 16.22], [8.089, 7.484, 12.675]]}, "run_times": ["melt and quench of 2 cells with the learned potential PET-MAD, 64 runs (164 atoms): 2,941 to 5,178 s each on 4 vCPUs (AMD EPYC, Intel Xeon).", "r²SCAN relaxation in VASP, 128 runs (164 atoms): 1,108 to 4,688 s each on 16 vCPUs (AMD EPYC, Intel Xeon).", "HSE06 single point in VASP, 4 runs (164 atoms): 1,620 to 2,258 s each on 16 vCPUs (AMD EPYC, Intel Xeon)."]}